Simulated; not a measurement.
{"formula": "CaVBr4", "space_group": "C2/m", "property": "electric field gradients and quadrupole couplings", "method": {"name": "r²SCAN+U+rVV10 (U = 1 eV on V)", "program": "dft", "known_error": "In our tests on 74 crystals, none a known magnet or with a U, 83 quadrupole couplings lay typically 10% from the measured ones, but small ones can be far off, and in four salts with nearly degenerate d orbitals Fe's Mössbauer splittings were mostly 1.6 to 3 times too large."}, "notes": ["The gradients are for atoms at rest. Vzz is the tensor's principal value of largest size. A coupling is the size of eQVzz/h, for the isotope's tabulated quadrupole moment Q (Stone, IAEA, INDC(NDS)-0833, 2021). A site's number counts its element's sites in the structure's order.", "The gradients are those of the magnetic state, whose order, uneven filling of the orbitals or slight distortion can give a site a gradient or an asymmetry that the structure's symmetry forbids. Where it makes a site's atoms differ, the largest is given. An NQR line leaves out the hyperfine field of that order, which would split it.", "The remaining notes are on the crystal's structure and ground state.", "In our tests on five chlorides and bromides, the gap in r²SCAN with a U was up to 1.5 eV too narrow.", "r²SCAN+U+rVV10 can choose the wrong magnetic order, or give one to a crystal that really has none."], "caution": "Some of these results are doubtful; see the notes after them.", "structure": {"cell": {"a": 14.314, "b": 3.99, "c": 6.933, "beta": 119.06}, "sites": [["Ca", "2a", 0, 0, 0], ["V", "2d", 0, 0.5, 0.5], ["Br", "4i", 0.1204, 0, 0.4749], ["Br", "4i", 0.3755, 0, 0.0638]], "relaxed_in": "r²SCAN+U+rVV10 (U = 1 eV on V)", "starting_structure": "a calculated one from the Alexandria database"}, "values": {"sites": {"Ca": {"Vzz_1e21_V_per_m2": 0.99, "asymmetry": 0.81, "isotope": "43Ca", "quadrupole_coupling_size_MHz": 0.972, "highest_NQR_line_MHz": 0.194}, "V": {"Vzz_1e21_V_per_m2": -0.81, "asymmetry": 0.69, "isotope": "51V", "quadrupole_coupling_size_MHz": 1.02, "highest_NQR_line_MHz": 0.207}, "Br1": {"Vzz_1e21_V_per_m2": -8.73, "asymmetry": 0.97, "Vzz_axis": "towards a neighbouring Ca", "isotope": "79Br", "quadrupole_coupling_size_MHz": 65.1, "highest_NQR_line_MHz": 37.3}, "Br2": {"Vzz_1e21_V_per_m2": 8.69, "asymmetry": 0.23, "Vzz_axis": "towards a neighbouring V", "isotope": "79Br", "quadrupole_coupling_size_MHz": 64.9, "highest_NQR_line_MHz": 32.7}}}, "ground_state": {"method": "r²SCAN+U+rVV10", "program": "dft", "energy_above_hull_meV_per_atom": 23, "magnetic_order": "antiferromagnetic", "kind_of_order_is_decided_in_this_method": false}, "notes_on_the_results": {"notes": ["By Löwdin's projections, Br1's p orbital along the axis of Vzz holds 1.87 electrons, and the two across it 1.81 each on average; Br2's p orbital along the axis of Vzz holds 1.78 electrons, and the two across it 1.84 each on average. These counts move charge from anions to cations, so they compare only between sites with like neighbours, and to about 0.03 electron. In our tests an imbalance of under 0.2 electron followed the gradient poorly.", "Where the asymmetry is near 1, Vzz's sign and axis say little.", "The remaining notes are on the crystal's structure and ground state.", "The magnetic order is undecided, since the lowest states are too close to rank with confidence.", "The gap depends on the order: in r²SCAN+U+rVV10 and on the same k-points, another state, with a net moment of 3.0 μB per formula unit, has a gap that is 0.19 eV narrower."]}, "run_times": {"this_property": ["r²SCAN+U+rVV10 single point with electric field gradients (12 atoms, 135 k-points, spin-polarised): 14 s on 16 vCPUs (Intel Xeon).", "r²SCAN+U+rVV10 single point (12 atoms, 135 k-points, spin-polarised): 16 s on 16 vCPUs (Intel Xeon).", "Together these used 8.0 vCPU-minutes."]}}